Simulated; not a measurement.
{"formula": "RbCd2PuCl8", "space_group": "P-1", "property": "magnetic ground state among collinear orders", "method": {"name": "r²SCAN+rVV10", "program": "dft", "known_error": "On compounds of Ce, Yb and the actinides in our tests, it told rightly whether a magnet has a net moment or is an antiferromagnet in 29 of 41, and gave moments to 30 of 43 that have no magnetic order."}, "notes": ["The moments are spins alone, and a site's is that within a sphere whose radius is about 0.4 of its atom's shortest bond.", "The values with spin–orbit coupling rest on a further run, with no atom moved and the spins started along c. All the others leave it out. A small change in an actinide's spin doesn't show that the coupling matters little.", "A partly filled 5f shell has several states in r²SCAN, and a calculation can end in one that is up to 0.1 eV per atom above the lowest, with another gap and another ranking of the magnetic orders.", "The moments on plutonium are the spins alone, without the orbital moment, which opposes the spin and is usually as large or larger. The real moments on plutonium, and their order, may be quite different, or they may vanish. With five 5f electrons plutonium's real moment is about 1 μB at most, and with six it is zero, so a larger spin here doesn't mean a larger real moment.", "r²SCAN puts the filled 5f levels of plutonium too high and the empty ones too low, so the real gap may be much wider than r²SCAN's, as it was by 1.5 to 2 eV in our tests of three dioxides.", "With spin–orbit coupling a gap in r²SCAN+rVV10 is usually too narrow, so it needn't be nearer the real one than the gap without."], "caution": "Some of these results are doubtful; see the notes after them.", "values": {"magnetic_order": "ferromagnetic", "kind_of_order_is_decided_in_this_method": false, "net_moment_μB_per_formula_unit": 5.0, "magnetisation_T": 0.17, "site_moments_μB": {"Pu": 4.71}, "with_spin_orbit": {"sizes_of_spin_moments_μB": {"Pu": 4.54}, "net_spin_moment_μB_per_formula_unit": 4.85}, "without_it_on_the_same_k_points": {"sizes_of_spin_moments_μB": {"Pu": 4.71}, "net_spin_moment_μB_per_formula_unit": 5.0}, "list_of_orders": [{"order": "spins opposed in all of the Pu–Pu pairs at 6.19 Å, none at 6.54 Å and none at 9.04 Å", "energy_meV_per_magnetic_atom": -0.5}, {"order": "spins opposed in all of the Pu–Pu pairs at 6.19 Å, none at 6.54 Å and all at 9.04 Å", "energy_meV_per_magnetic_atom": -0.4}, {"order": "spins opposed in none of the Pu–Pu pairs at 6.19 Å, all at 6.54 Å and none at 9.04 Å", "energy_meV_per_magnetic_atom": -0.4}, {"order": "spins opposed in none of the Pu–Pu pairs at 6.19 Å, all at 6.54 Å and all at 9.04 Å", "energy_meV_per_magnetic_atom": -0.3}, {"order": "parallel spins", "energy_meV_per_magnetic_atom": 0}]}, "structure": {"cell": {"a": 6.192, "b": 6.542, "c": 9.036, "alpha": 75.99, "beta": 81.02, "gamma": 82.31}, "sites": [["Rb", "1a", 0, 0, 0], ["Cd", "2i", 0.4697, 0.4576, 0.2222], ["Pu", "1b", 0, 0, 0.5], ["Cl", "2i", 0.1281, 0.687, 0.7434], ["Cl", "2i", 0.2187, 0.7723, 0.299], ["Cl", "2i", 0.3286, 0.2421, 0.4886], ["Cl", "2i", 0.4083, 0.2573, 0.0281]], "relaxed_in": "r²SCAN+rVV10", "starting_structure": "a calculated one from the Alexandria database"}, "ground_state": {"method": "r²SCAN+rVV10", "program": "dft", "energy_above_hull_meV_per_atom": 95}, "notes_on_the_results": {"notes": ["By their coarse meshes of k-points, the list's energies can be several meV off.", "The lowest orders that were compared lie within 1 meV per magnetic atom of each other, so in this method the crystal would order only below about 10 K, if at all, unless other pairs of spins couple more strongly.", "The crystal's relaxation moved far from the starting structure.", "The magnetic order is undecided, since the lowest states are too close to rank with confidence. One of them has opposed spins and no net moment, and the values are for another.", "This is the lowest state found from 12 collinear starts. The list's distances and energies, per Pu, are from rougher runs with fewer k-points, on the structure relaxed from parallel spins. With the full k-points, and relaxed only where that promised a gain, the best other state lies 0.3 meV per Pu higher. The list leaves out further states, from −0.2 up."]}}